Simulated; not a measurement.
{"material": "amorphous C₄₀Si₃₆N₂₄ at 2.122 g/cm³", "nominal_atomic_percent": {"C": 40.0, "N": 24.0, "Si": 36.0}, "how_its_cells_were_made": "Learned potentials (NEPs) cooled 6 melts of about 100 atoms (starting temperature 3500 to 4000 K) at 8 to 33 K/ps, at the stated density. Of several coolings of each, the amorphous one of lowest energy was annealed by the learned potential PET-MAD. The amorphous ones were 6 from NEP89. VASP, in r²SCAN+rVV10 without spin, then relaxed each glass's atoms at 0 K. Springs hindered gas molecules from forming while it was hot. The density is an input. So fast a quench leaves far more dangling bonds than a real film has, and the composition may really crystallise or unmix.", "cell": "Number 5 of 6. One cell's values scatter about the glass's.", "atoms_in_the_cell": {"C": 40, "N": 24, "Si": 36}, "structure": {"method": "A learned potential's quench, last relaxed in r²SCAN+rVV10 by our DFT code.", "cubic_cell_side_angstrom": 11.267, "positions_angstrom": {"C": [[7.82, 7.55, 9.53], [10.47, 10.11, 2.0], [0.69, 5.83, 7.86], [8.88, 2.93, 5.01], [1.75, 9.74, 2.36], [3.44, 1.45, 9.38], [6.5, 6.45, 10.92], [5.36, 4.87, 4.8], [8.08, 3.17, 3.87], [7.8, 8.75, 9.08], [0.14, 8.25, 6.43], [10.3, 10.01, 8.0], [5.71, 6.22, 6.99], [9.21, 0.24, 10.0], [10.8, 9.15, 7.12], [1.9, 3.82, 2.71], [0.38, 8.82, 11.09], [5.83, 10.94, 4.16], [7.43, 7.23, 3.62], [4.77, 1.4, 9.05], [6.42, 7.33, 6.69], [0.1, 5.44, 6.66], [5.39, 6.6, 0.23], [4.83, 5.41, 6.1], [5.81, 2.2, 9.74], [10.48, 4.3, 6.5], [2.81, 3.62, 3.5], [1.54, 5.04, 11.13], [8.61, 1.11, 10.75], [9.93, 3.93, 5.28], [8.18, 4.52, 3.23], [6.59, 0.46, 3.59], [6.98, 1.52, 7.23], [9.83, 9.18, 2.51], [5.91, 2.3, 11.11], [7.52, 6.34, 10.04], [2.77, 2.51, 10.15], [5.17, 10.03, 7.12], [4.28, 2.14, 5.38], [4.47, 7.96, 4.62]], "N": [[4.96, 8.23, 9.05], [4.01, 5.31, 9.33], [5.38, 2.76, 2.7], [9.87, 1.69, 7.41], [0.76, 2.39, 0.58], [2.07, 6.78, 4.8], [4.15, 4.29, 0.77], [8.45, 3.78, 8.68], [3.13, 6.63, 2.01], [10.12, 5.76, 10.25], [2.27, 8.97, 3.05], [0.51, 7.56, 0.63], [9.13, 6.58, 1.42], [2.57, 9.85, 9.0], [10.41, 6.63, 3.98], [10.23, 8.64, 10.66], [11.16, 3.5, 9.26], [8.36, 3.96, 0.23], [1.94, 0.03, 0.13], [10.55, 4.38, 2.14], [2.84, 7.57, 10.63], [2.97, 7.83, 7.22], [0.68, 0.89, 9.18], [4.33, 1.37, 6.25]], "Si": [[10.42, 0.48, 8.5], [8.95, 4.82, 1.58], [1.32, 7.54, 7.76], [2.02, 6.69, 0.61], [0.87, 2.38, 10.07], [9.34, 9.64, 9.56], [6.86, 2.98, 8.38], [8.48, 1.73, 6.36], [9.1, 7.48, 2.98], [3.82, 9.1, 8.06], [0.34, 5.14, 9.61], [6.59, 5.6, 3.53], [5.2, 9.65, 5.25], [0.73, 10.34, 0.94], [6.42, 7.88, 4.9], [2.41, 1.68, 0.64], [10.0, 3.31, 7.99], [10.16, 7.06, 0.15], [7.0, 2.07, 2.84], [4.67, 5.7, 1.7], [6.29, 8.63, 7.99], [7.66, 2.33, 0.46], [10.02, 4.95, 3.74], [2.18, 0.11, 9.59], [5.1, 4.81, 7.99], [3.04, 7.45, 3.52], [0.33, 6.79, 5.25], [5.46, 0.6, 7.5], [4.61, 2.66, 1.15], [8.64, 4.84, 10.04], [4.54, 3.47, 4.06], [0.73, 3.95, 1.32], [4.31, 6.95, 9.98], [1.7, 8.54, 9.75], [3.22, 4.3, 10.56], [3.53, 6.91, 5.87]]}}, "density": {"method": "It's an input.", "g_per_cm3": 2.12}, "pressure": {"method": "The static pressure at that density, in r²SCAN+rVV10 by our DFT code.", "known_error": "It was within 1.5 GPa of VASP's in 19 films. It depends on the quench, and isn't a prediction of a deposited film's stress.", "gpa": -2.2}, "thermal_conductivity": {"method": "Calculated by the harmonic theory of Allen and Feldman, in r²SCAN+rVV10 without spin, by our plane-wave PAW DFT code. That relaxed the cell's atoms again at its volume, to 0.003 eV/Å, and found its force constants by perturbation theory, at 500 eV and the k-point (¼, ¼, ¼). They were interpolated to 4×4×4 wavevectors. The long-ranged forces of the Born charges are left out in this cell, where the filled and empty levels at that k-point, which may be a defect's, lie within 0.5 eV, and the levels there are smeared by 0.05 eV. A mode's diffusivity sums its couplings to the others by the heat flux, and we gave that sum's delta function a Gaussian's standard deviation of 1.7 meV, which is four spacings of the lower half of the modes. The modes have Bose–Einstein statistics, and the structure is frozen at every temperature. Anharmonicity, the long free paths of sound waves, any electrons' heat and a film's interfaces are left out.", "known_error": "It failed its check, and can read far too low. For 17 films of silicon nitride, silicon and carbon at room temperature, it gave a median 0.7 of the measured value, and 0.4 to 1.0 for eight in ten. It told them apart no better than one constant does. Hydrogenated silicon came out at a third of the measured value, and a bulk diamond-like carbon at under a tenth. Three carbon films read 0.8 to 1.5 at room temperature, and 0.4 to 0.9 at 100 K.", "cautions": ["Some of these results are doubtful; see the notes after them."], "at_300_k_w_per_m_k": 0.962, "along_x_y_and_z_at_300_k_w_per_m_k": [0.99, 0.893, 1.0], "by_temperature_w_per_m_k": {"100 K": 0.404, "150 K": 0.623, "200 K": 0.779, "250 K": 0.887, "300 K": 0.962, "400 K": 1.05, "500 K": 1.1, "600 K": 1.13}, "notes_on_the_results": {"cautions": ["In this cell, halving or doubling the Gaussian changes the value at 100 K by 14%."]}}, "notes_on_the_results": {"remarks": ["The cells that count have small voids, as 3% of their volume lies over 2.5 Å from any atom."]}, "run_times": ["r²SCAN+rVV10 relaxation, perturbation theory and Allen–Feldman sums in our DFT code (100 atoms): 546 s on 16 vCPUs (AMD EPYC)."]}